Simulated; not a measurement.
{"formula": "NiC2O4", "space_group": "P2_1/c", "property": "altermagnetism and spin splitting", "method": {"name": "r²SCAN+U (U = 2.4 eV on Ni)", "program": "dft", "known_error": "Its classing of a given order agreed with a second analysis for all 137 antiferromagnets in our tests, so it is as sure as the calculated order and structure."}, "notes": ["In the calculated order, spins are opposed in all of the Ni–Ni pairs at 3.90 Å and in none at 4.98 Å. The real crystal's pattern can be another.", "The remaining notes are on the crystal's structure and ground state.", "In our tests on oxides of divalent Mn or Ni, the gap in r²SCAN with a U was mostly too narrow, by up to 1.8 eV.", "r²SCAN+U can choose the wrong magnetic order, or give one to a crystal that really has none."], "structure": {"cell": {"a": 5.306, "b": 4.984, "c": 6.007, "beta": 119.98}, "sites": [["Ni", "2a", 0, 0, 0], ["C", "4e", 0.4547, 0.122, 0.91], ["O", "4e", 0.197, 0.2074, 0.8194], ["O", "4e", 0.3572, 0.7195, 0.6331]], "relaxed_in": "r²SCAN+U (U = 2.4 eV on Ni)", "starting_structure": "a calculated one from the Materials Project"}, "values": {"is_altermagnet": false, "largest_spin_moment_within_a_sphere_μB": 1.7, "best_other_order_less_best_altermagnet_meV_per_magnetic_atom": -10.0}, "ground_state": {"method": "r²SCAN+U", "program": "dft", "energy_above_hull_meV_per_atom": 88, "magnetic_order": "antiferromagnetic"}, "notes_on_the_results": {"notes": ["It isn't an altermagnet, since a translation takes one spin's atoms to the other's, which makes the two spins' bands the same at every k-point. Of the orders that were searched, the best altermagnet lies 10 meV per Ni higher. That compares the best order of each sort on the structure and k-points of the search's rougher runs, and so leaves out what each gains by relaxing."]}}